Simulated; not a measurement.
{"formula": "Ag2BiGeS4", "space_group": "Pmn2_1", "property": "band gap", "method": {"name": "HSE06, without phonons or spin–orbit coupling, but for the values that name the coupling", "program": "dft", "known_error": "In our tests HSE06 closed several narrow gaps, of up to 0.3 eV, and an optical one of 0.75 eV. A zero can also be false where the real crystal has a lower symmetry."}, "notes": ["The calculation keeps the crystal's symmetry, so it could miss a gap that needs orbitals or charges to order, or atoms to pair."], "caution": "The crystal's structure or ground state is in some doubt; see the notes after the results.", "structure": {"cell": {"a": 9.019, "b": 6.349, "c": 6.478}, "sites": [["Ag", "4b", 0.2393, 0.1286, 0], ["Bi", "2a", 0, 0.6831, -0.0205], ["Ge", "2a", 0, 0.3692, 0.4644], ["S", "2a", 0, 0.294, 0.1208], ["S", "2a", 0, 0.7177, 0.4866], ["S", "4b", 0.2083, 0.2447, 0.6065]], "relaxed_in": "r²SCAN+rVV10", "starting_structure": "a calculated one from the Alexandria database"}, "values": {"band_gap_eV": 0.0, "band_gap_with_spin_orbit_eV": 0.0}, "ground_state": {"method": "r²SCAN+rVV10", "program": "dft", "energy_above_hull_meV_per_atom": 119, "band_gap_eV": 0.0, "band_gap_with_spin_orbit_eV": 0.0, "magnetic_order": "none"}, "notes_on_the_results": {"notes": ["When HSE06 is made self-consistent with spin–orbit coupling, there is still no gap.", "The remaining notes are on the crystal's structure and ground state.", "The crystal's relaxation moved far from the starting structure.", "Spin–orbit coupling takes the ground state's density of states at the Fermi level from 0.17 to 0.20 per eV per atom."]}, "run_times": {"this_property": ["HSE06 single point with band energies (16 atoms, 54 k-points, bands at 8 k-points): 40 s on 16 vCPUs (AMD EPYC).", "HSE06 single point (16 atoms, 54 k-points): 27 s on 16 vCPUs (AMD EPYC).", "r²SCAN+SOC single point with band energies (16 atoms, 72 k-points, with a search for the band edges over many further k-points): 29 s on 16 vCPUs (AMD EPYC).", "HSE06+SOC single point with band energies (16 atoms, 54 k-points, bands at 3 k-points): 7.3 min on 16 vCPUs (Intel Xeon).", "r²SCAN single point (16 atoms, 24 k-points): 10 s on 4 vCPUs (Intel Xeon).", "r²SCAN single point (16 atoms, 240 k-points): 15 s on 16 vCPUs (AMD EPYC).", "r²SCAN single point with band energies (16 atoms, 108 k-points, bands at 116 k-points): 27 s on 16 vCPUs (AMD EPYC).", "Together these used 2.6 vCPU-hours."]}}